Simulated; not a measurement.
{"formula": "ZnAl2GeN4", "space_group": "I-42m", "property": "self-trapping of a carrier as a small polaron", "of": {"carrier": "hole"}, "method": {"name": "r²SCAN supercell at one k-point, searched from several distortions in PBEsol, with the carrier's self-interaction avoided by taking its energy from an orbital of the distorted, neutral cell and its forces from a run with a twentieth of it, and corrected for the cell's size", "program": "VASP 6.6.1, with our DFT code for the permittivities, and pydefect 0.10.1 for the correction", "known_error": "In 34 cases in oxides and halides, of which only three were free holes, it agreed with measurement on whether a carrier traps itself."}, "notes": ["The remaining notes are on the crystal's structure and ground state.", "The gap in r²SCAN is typically 20 to 30% too narrow, by our tests."], "caution": "Some of these results are doubtful; see the notes after them.", "values": {"trapping_energy_eV": null}, "structure": {"cell": {"a": 4.462, "c": 8.725}, "sites": [["Zn", "2a", 0, 0, 0], ["Al", "4d", 0, 0.5, 0.25], ["Ge", "2b", 0, 0, 0.5], ["N", "8i", 0.2334, 0.2334, 0.3693]], "relaxed_in": "r²SCAN", "starting_structure": "a calculated one from the Alexandria database"}, "ground_state": {"method": "r²SCAN", "program": "our DFT code", "energy_above_hull_meV_per_atom": 9, "magnetic_order": "none"}, "notes_on_the_results": {"notes": ["The supercell has 80 atoms, and its images lie 9.8 Å apart. In that cell, at one mean-value k-point, away from Γ, VASP relaxed one starting distortion with PBEsol, and then with r²SCAN the lowest that stayed localised. In r²SCAN, at that k-point, the undistorted cell's highest filled orbital is 78% on N, 14% on Zn and 7% on Ge, counting only what lies within spheres about the atoms. The hole's level is the energy of the highest filled orbital of the distorted, neutral cell.", "The numbers below aren't settled, and the hole may not be trapped at all, since it is spread over many atoms, and bound only by the correction for the cell's size.", "The hole may trap itself, but gains only 0.07 eV over a free one at the valence-band top, which is within this method's error. Its level lies 0.47 eV above that edge, and the distortion costs 0.40 eV of that.", "23% of its orbital is on one N, with 22% on another N and 16% in all on two Zn, up to 4.8 Å away. The first N's bond to Ge, of 1.87 Å, lengthens by 0.01 Å, its 2 bonds to Al, of 1.89 Å, lengthen by 0.03 Å, and its bond to Zn, of 2.03 Å, lengthens by 0.08 Å.", "These energies already include pydefect's correction for the cell's small size, mostly for the ions' polarisation beyond it. It lowers the hole's energy by 0.18 eV and deepens its level by 0.36 eV, but those parts depend on the supercell, and only the totals belong to the crystal. The correction uses a high-frequency permittivity of 4.8 to 4.9 by axis, and a static permittivity of 8.8 to 9.0 by axis.", "Hopping barrier: not settled, since at a hop's midpoint the carrier spreads too far for this cell to show whether it is still bound."]}, "run_times": {"this_property": ["Our DFT code, r²SCAN single point (8 atoms, 5×5×5 k-mesh): 6 s on 4 vCPUs (Intel Xeon Platinum 8259CL).", "Our DFT code, r²SCAN DFPT Γ-point phonons, permittivity and Born charges with their ground state (8 atoms, 5×5×5 k-mesh, further k-points of its own for the field's response): 36 s on 4 vCPUs (Intel Xeon Platinum 8375C).", "pydefect, finite-size charge corrections, 2 runs: 2 s each on 4 vCPUs (AMD EPYC)."]}}